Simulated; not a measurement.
{"formula": "C8H20N6S2", "space_group": "Cc", "property": "Bader charges", "method": {"name": "r²SCAN+rVV10, with Bader's analysis of the density", "program": "our DFT code", "known_error": "In our tests on over 100 crystals, our DFT code's and VASP's mean charges of an element differed by 0.01 e in the median, and by about 0.3 e at most, in perchlorates, where our DFT code's match a calculation with all the electrons."}, "notes": ["Sites are numbered by element in the order of the structure's list, and are given only where an element's atoms differ by 0.05 e or more.", "A Bader charge is not an oxidation state: in a salt it's usually smaller, and in an alloy it also counts how the atoms share the space.", "Our own script averages the atoms' charges, and gives any maximum of the density on a bond between two like atoms of a non-metal or metalloid to those atoms.", "The remaining notes are on the crystal's structure and ground state.", "In a crystal of molecules, the gap in r²SCAN+rVV10 was typically 35 to 45% narrower than by G₀W₀ in our tests."], "structure": {"cell": {"a": 9.51, "b": 7.639, "c": 17.865, "beta": 95.4}, "sites": [["C", "4a", 0, 0.0296, 0], ["C", "4a", 0.0341, 0.1024, 0.1543], ["C", "4a", 0.1292, 0.1895, 0.099], ["C", "4a", 0.134, 0.1723, 0.6234], ["C", "4a", 0.2143, 0.0882, 0.561], ["C", "4a", 0.2901, 0.3335, 0.2937], ["C", "4a", 0.3761, 0.1588, 0.8799], ["C", "4a", 0.4187, 0.4248, 0.0565], ["H", "4a", 0.0101, 0.0455, 0.4486], ["H", "4a", 0.0867, 0.0989, 0.2115], ["H", "4a", 0.0854, 0.3145, 0.0782], ["H", "4a", 0.1093, 0.3095, 0.6109], ["H", "4a", 0.1962, 0.1665, 0.678], ["H", "4a", 0.1791, 0.3363, 0.3854], ["H", "4a", 0.2348, 0.2145, 0.1262], ["H", "4a", 0.1964, 0.3048, 0.8726], ["H", "4a", 0.2168, 0.1764, 0.513], ["H", "4a", 0.2251, 0.1746, 0.955], ["H", "4a", 0.3235, 0.0559, 0.581], ["H", "4a", 0.3223, 0.1879, 0.3899], ["H", "4a", 0.3155, 0.5171, 0.5631], ["H", "4a", 0.3469, 0.2971, 0.7816], ["H", "4a", 0.4028, 0.2894, 0.0381], ["H", "4a", 0.4297, 0.3162, 0.2133], ["H", "4a", 0.434, 0.328, 0.656], ["H", "4a", 0.4635, 0.176, 0.2923], ["H", "4a", 0.4471, 0.3472, 0.4842], ["H", "4a", 0.4949, 0.1553, 0.7907], ["N", "4a", 0.1427, 0.0737, 0.0342], ["N", "4a", 0.2577, 0.2755, 0.3603], ["N", "4a", 0.2581, 0.2199, 0.9047], ["N", "4a", 0.4017, 0.267, 0.264], ["N", "4a", 0.4091, 0.2085, 0.8122], ["N", "4a", 0.5007, 0.4215, 0.1306], ["S", "4a", 0.1874, 0.4882, 0.245], ["S", "4a", 0.4859, 0.0207, 0.9345]], "relaxed_in": "r²SCAN+rVV10", "starting_structure": "a measured one from the Crystallography Open Database"}, "values": {"mean_charges_e": {"C": 0.48, "H": 0.2, "N": -1.24, "S": -0.25}, "charges_of_unlike_sites_e": {"C1": 0.31, "C2": 0.32, "C3": 0.32, "C4": 0.31, "C5": 0.32, "C6": 0.98, "C7": 0.99, "C8": 0.31, "H1": 0.02, "H2": 0.02, "H3": 0.02, "H4": 0.03, "H5": 0.01, "H6": 0.47, "H7": 0.03, "H8": 0.45, "H9": 0.01, "H10": 0.52, "H11": 0.02, "H12": 0.46, "H13": 0.02, "H14": 0.46, "H15": 0.04, "H16": 0.51, "H17": 0.01, "H18": 0.44, "H19": 0.02, "H20": 0.47, "N1": -1.05, "N2": -1.32, "N3": -1.33, "N4": -1.33, "N5": -1.33, "N6": -1.05}, "mean_basin_volumes_Å3": {"C": 7.4, "H": 5.2, "N": 15.0, "S": 30.1}}, "ground_state": {"method": "r²SCAN+rVV10", "program": "our DFT code", "energy_above_hull_meV_per_atom": 122, "magnetic_order": "none"}, "notes_on_the_results": {"notes": ["The basins leave out 3% of the cell, where the density is under 0.001 electrons per bohr³.", "The remaining notes are on the crystal's structure and ground state.", "Its volume ends 7% smaller than in the measured structure from which it began. The calculation leaves out thermal and zero-point expansion."]}, "run_times": {"this_property": ["Our DFT code, r²SCAN+rVV10 single point with Bader charges (72 atoms, 64 k-points): 56 s on 16 vCPUs (Intel Xeon)."]}}